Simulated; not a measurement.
{"formula": "FrCoF4", "space_group": "P-1", "property": "band gap", "method": {"name": "HSE06, without phonons or spin–orbit coupling, but for the values that name the coupling", "program": "dft", "known_error": "In our tests on 44 magnetic insulators of 3d metals, HSE06 missed the measured gap, mostly an edge of absorption, by 0.7 eV on average, and was usually too wide."}, "notes": ["Whether the gap is direct is judged in the zone of the magnetic cell, which is twice as large as the crystal's primitive cell and folds its bands.", "Excitations within a partly filled d shell can absorb light far below this gap.", "That is with the moments along c, and is only an estimate, since a magnet's band edges may be other states in the two methods.", "The remaining notes are on the crystal's structure and ground state.", "Nearly all the compounds of Fr from which the hull is built are copies of like elements' compounds, so a missing competing phase is likelier than usual.", "r²SCAN+U can choose the wrong magnetic order, or give one to a crystal that really has none."], "caution": "The crystal's structure or ground state is in some doubt; see the notes after the results.", "structure": {"cell": {"a": 5.117, "b": 6.815, "c": 7.464, "alpha": 112.7, "beta": 108.53, "gamma": 92.9}, "sites": [["Fr", "2i", 0.0672, 0.1881, 0.3439], ["Co", "2i", 0.316, 0.6036, 0.1198], ["F", "2i", 0.0662, 0.3226, 0.9804], ["F", "2i", 0.291, 0.6385, 0.3748], ["F", "2i", 0.3563, 0.529, 0.8398], ["F", "2i", 0.5147, 0.1215, 0.7924]], "relaxed_in": "r²SCAN+U (U = 2.3 eV on Co)", "starting_structure": "a guess, made by putting other elements into another crystal's structure, with its cell estimated from like compounds, by learned potentials and a fit to DFT's volumes"}, "values": {"band_gap_eV": 4.09, "gap_type": "direct", "least_direct_gap_eV": 4.09, "band_gap_with_spin_orbit_eV": 4.06, "sizes_of_the_largest_moments_within_atomic_spheres_μB": {"Co": 3.11, "F": 0.2}}, "ground_state": {"method": "r²SCAN+U", "program": "dft", "energy_above_hull_meV_per_atom": 23, "band_gap_eV": 2.49, "band_gap_with_spin_orbit_eV": 2.46, "magnetic_order": "antiferromagnetic"}, "notes_on_the_results": {"notes": ["The gap with spin–orbit coupling is HSE06's, less the 0.03 eV that the coupling takes from the gap in r²SCAN+U on this structure.", "The remaining notes are on the crystal's structure and ground state.", "The crystal lies 23 meV per atom above another structure of this formula, one built by analogy with a form of CsFeF₄, in space group P4/nmm."]}, "run_times": {"this_property": ["HSE06 single point with band energies (24 atoms, 8 k-points, bands at 1 k-point, spin-polarised): 26 s on 32 vCPUs (Intel Xeon)."]}}